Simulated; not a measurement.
{"formula": "LaPtIn2", "space_group": "Cmcm", "property": "orbital make-up of the electronic states", "method": {"name": "r²SCAN, with Löwdin's projections of the states", "program": "our DFT code", "known_error": "In our tests on 61 crystals, our DFT code and VASP agreed within 0.05 eV on a centre and 1 point on a share nine times in ten, but another choice of orbitals often changes a share by 10 to 60% of itself, and typically moves a centre by 0.1 eV, or by 0.3 for an early metal's d and 0.7 for a metal's p."}, "notes": ["Our DFT code projects the states on free atoms' orbitals, made orthogonal by Löwdin's method, and our own script averages over energy, so counts and shares are approximate.", "A shell's centre is the mean energy of the middle 80% of its filled states, over all its element's atoms, and its marks are the means around their 10% and 90% points. Its count includes its share of the bonds, so a formally empty shell has one too.", "Energies are from the Fermi level, and states are counted down to −12 eV, or −17 for La 5d, In 5s and In 5p. A shell may have gaps between its marks, so its centre is a mean and needn't be a level. Weight in a distant band can pull a mark far out, and the centre too.", "Densities of states are of both spins, and are converged to about 5%, except beside narrow peaks and in dips. Those at the Fermi level are averaged over about 0.1 eV, so beside a steep edge they take in its tail.", "The rest of the states lies in shells that aren't named, such as most elements' outer s, or in no orbital, as between the atoms. Most metals' empty p shells aren't projected on, so their neighbours' counts and shares take in part of that weight.", "The d shell of La is wide enough to take in part of the neighbours' states, so its weight in the filled states and at the Fermi level can be too high.", "The f shell of La is empty in the free atom, so its count is mixed in from other states, and its weight in the filled states and at the Fermi level depends much on the projection.", "These states are calculated without spin–orbit coupling, which would split In 5p and Pt 5d."], "caution": "The crystal's structure or ground state is in some doubt; see the notes after the results.", "values": {"filled_shells": {"La 5d": {"electrons_per_atom": 2.0, "centre_eV": -2.33, "lower_mark_eV": -6.0, "upper_mark_eV": -0.3}, "La 4f": {"electrons_per_atom": 0.2, "centre_eV": -1.67, "lower_mark_eV": -4.1, "upper_mark_eV": -0.2}, "Pt 5d": {"electrons_per_atom": 9.0, "centre_eV": -3.28, "lower_mark_eV": -4.4, "upper_mark_eV": -2.1}, "In 5s": {"electrons_per_atom": 1.1, "centre_eV": -5.92, "lower_mark_eV": -8.2, "upper_mark_eV": -1.8}, "In 5p": {"electrons_per_atom": 2.1, "centre_eV": -2.73, "lower_mark_eV": -6.6, "upper_mark_eV": -0.4}}, "states_at_the_fermi_level_per_eV_per_atom": 0.55, "mean_states_per_eV_per_atom_in_ranges_from_the_fermi_level": {"−1.5 to 0 eV": 0.56, "−0.3 to 0 eV": 0.58, "0 to 0.3 eV": 0.53, "0 to 1.5 eV": 0.49}, "shares_at_the_fermi_level_percent": {"In 5p": 41, "La 5d": 33, "Pt 5d": 12, "La 4f": 4, "In 5s": 4, "the rest": 7}, "states_at_the_fermi_level_per_eV_per_atom_of_its_element": {"La 5d": 0.72, "La 4f": 0.096, "Pt 5d": 0.25, "In 5s": 0.04, "In 5p": 0.45}}, "structure": {"cell": {"a": 4.175, "b": 20.66, "c": 4.626}, "sites": [["La", "4c", 0, 0.1143, 0.25], ["Pt", "4c", 0, 0.3332, 0.25], ["In", "4c", 0, 0.4625, 0.25], ["In", "4c", 0, 0.7469, 0.25]], "relaxed_in": "r²SCAN", "starting_structure": "a calculated one from the Alexandria database"}, "ground_state": {"method": "r²SCAN", "program": "our DFT code", "energy_above_hull_meV_per_atom": 33, "magnetic_order": "none"}, "notes_on_the_results": {"notes": ["Within 1.5 eV of the Fermi level the density of states, per eV and atom and averaged over about 0.1 eV, is highest (0.64) at −0.65 eV. Within 1.5 eV of the Fermi level it is lowest (0.42) at +0.65 eV.", "The remaining notes are on the crystal's structure and ground state.", "Another structure of this formula, one built by analogy with a form of LaPdIn₂, in space group Cmcm too but with its atoms arranged differently, lies 28 meV per atom below the crystal."]}, "run_times": {"this_property": ["Our DFT code, r²SCAN single point with density of states (8 atoms, 648 k-points, 3,584-point k-mesh for the density of states): 53 s on 16 vCPUs (Intel Xeon)."]}}